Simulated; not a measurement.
{"series": "Permittivity and gap: perovskite GdScO₃, as a (hkl) film at +2% biaxial strain", "what_changes": "the film's plane", "about": "These values are gathered from the members' own records, and the series may have further members that aren't given here. A pair of members is compared in the methods that have both. The methods disagree on it if two put it in opposite orders, each by more than any stated margin, and it's otherwise too close to tell if one is within that margin. Signs are counted likewise. A percentage is null where the mean size is within the margin. Agreement between methods doesn't show that they're right.", "quantities": [{"quantity": "1000 over the static permittivity normal to the film", "methods_and_checks": ["DFT in VASP at 0 K, in small ordered cells, from structures that the learned potential PET-MAD proposed. Each functional has its own relaxations. A ferroelectric cell's permittivity is that of one frozen domain. So a dopant or strain that makes it more polar can lower it here, and yet raise it at room temperature, by bringing the Curie point nearer. No such permittivity has a check against measurements. Of the checks against measurements that bear on such cells, r²SCAN+rVV10 passed 2 and missed 1, as the members' records say."], "members": [{"member": "(001)", "r²SCAN+rVV10": 46.0, "PBEsol": 44.6, "LDA": 47.1}, {"member": "(110)", "r²SCAN+rVV10": 41.9, "PBEsol": 40.5, "LDA": 42.7}, {"member": "(111)", "r²SCAN+rVV10": 38.1, "PBEsol": 36.3, "LDA": 38.9}], "agreement": {"margin": 0.5, "all methods": {"on_each_member's_sign": {"agree": 3, "disagree": 0}, "on_each_pair's_order": {"agree": 3, "disagree": 0}}, "PBEsol against r²SCAN+rVV10": {"on_each_member's_sign": {"agree": 3, "disagree": 0}, "on_each_pair's_order": {"agree": 3, "disagree": 0}, "mean_difference": -1.53, "mean_absolute_difference_as_percent_of_the_mean_size": 3.7, "mean_absolute_difference_in_changes_between_members_as_percent_of_their_mean_size": 5.1}, "LDA against r²SCAN+rVV10": {"on_each_member's_sign": {"agree": 3, "disagree": 0}, "on_each_pair's_order": {"agree": 3, "disagree": 0}, "mean_difference": 0.9, "mean_absolute_difference_as_percent_of_the_mean_size": 2.1, "mean_absolute_difference_in_changes_between_members_as_percent_of_their_mean_size": 3.8}}}, {"quantity": "1000 over the mean static permittivity", "methods_and_checks": ["DFT in VASP at 0 K, in small ordered cells, from structures that the learned potential PET-MAD proposed. Each functional has its own relaxations. A ferroelectric cell's permittivity is that of one frozen domain. So a dopant or strain that makes it more polar can lower it here, and yet raise it at room temperature, by bringing the Curie point nearer. No such permittivity has a check against measurements. Of the checks against measurements that bear on such cells, r²SCAN+rVV10 passed 2 and missed 1, as the members' records say."], "members": [{"member": "(001)", "r²SCAN+rVV10": 37.2, "PBEsol": 35.7, "LDA": 38.6}, {"member": "(110)", "r²SCAN+rVV10": 40.8, "PBEsol": 39.4, "LDA": 42.0}, {"member": "(111)", "r²SCAN+rVV10": 39.6, "PBEsol": 38.2, "LDA": 40.9}], "agreement": {"margin": 0.5, "all methods": {"on_each_member's_sign": {"agree": 3, "disagree": 0}, "on_each_pair's_order": {"agree": 3, "disagree": 0}}, "PBEsol against r²SCAN+rVV10": {"on_each_member's_sign": {"agree": 3, "disagree": 0}, "on_each_pair's_order": {"agree": 3, "disagree": 0}, "mean_difference": -1.43, "mean_absolute_difference_as_percent_of_the_mean_size": 3.7, "mean_absolute_difference_in_changes_between_members_as_percent_of_their_mean_size": 2.8}, "LDA against r²SCAN+rVV10": {"on_each_member's_sign": {"agree": 3, "disagree": 0}, "on_each_pair's_order": {"agree": 3, "disagree": 0}, "mean_difference": 1.3, "mean_absolute_difference_as_percent_of_the_mean_size": 3.3, "mean_absolute_difference_in_changes_between_members_as_percent_of_their_mean_size": 5.6}}}, {"quantity": "the permittivity between fields of ±1 MV/cm normal to the film", "methods_and_checks": ["DFT in VASP at 0 K, in small ordered cells, from structures that the learned potential PET-MAD proposed. Each functional has its own relaxations. For such cells it has no check against measurements."], "members": [{"member": "(001)", "r²SCAN+rVV10": 21.8, "PBEsol": 22.4, "LDA": 21.2}, {"member": "(110)", "r²SCAN+rVV10": 24.0, "PBEsol": 24.6, "LDA": 23.4}, {"member": "(111)", "r²SCAN+rVV10": 26.3, "PBEsol": 27.6, "LDA": 25.7}], "agreement": {"margin": 0.8, "all methods": {"on_each_member's_sign": {"agree": 3, "disagree": 0}, "on_each_pair's_order": {"agree": 3, "disagree": 0}}, "PBEsol against r²SCAN+rVV10": {"on_each_member's_sign": {"agree": 3, "disagree": 0}, "on_each_pair's_order": {"agree": 3, "disagree": 0}, "mean_difference": 0.833, "mean_absolute_difference_as_percent_of_the_mean_size": 3.5, "mean_absolute_difference_in_changes_between_members_as_percent_of_their_mean_size": 15.6}, "LDA against r²SCAN+rVV10": {"on_each_member's_sign": {"agree": 3, "disagree": 0}, "on_each_pair's_order": {"agree": 3, "disagree": 0}, "mean_difference": -0.6, "mean_absolute_difference_as_percent_of_the_mean_size": 2.5, "mean_absolute_difference_in_changes_between_members_as_percent_of_their_mean_size": 0.0}}}, {"quantity": "the gap, in eV", "methods_and_checks": ["DFT in VASP at 0 K, in small ordered cells, from structures that the learned potential PET-MAD proposed. Each functional has its own relaxations, but for the hybrids and any G₀W₀, which are on the r²SCAN+rVV10 structures. Of the checks against measurements that bear on such cells, HSE06 passed 1 and missed none, as the members' records say."], "members": [{"member": "(001)", "r²SCAN+rVV10": 5.02, "PBEsol": 4.47, "LDA": 4.47, "HSE06": 6.29, "dielectric-dependent hybrid": 6.6}, {"member": "(110)", "r²SCAN+rVV10": 5.15, "PBEsol": 4.58, "LDA": 4.57, "HSE06": 6.42, "dielectric-dependent hybrid": 6.73}, {"member": "(111)", "r²SCAN+rVV10": 5.07, "PBEsol": 4.51, "LDA": 4.5, "HSE06": 6.34, "dielectric-dependent hybrid": 6.65}], "agreement": {"margin": 0.02, "all methods": {"on_each_member's_sign": {"agree": 3, "disagree": 0}, "on_each_pair's_order": {"agree": 3, "disagree": 0}}, "PBEsol against r²SCAN+rVV10": {"on_each_member's_sign": {"agree": 3, "disagree": 0}, "on_each_pair's_order": {"agree": 3, "disagree": 0}, "mean_difference": -0.56, "mean_absolute_difference_as_percent_of_the_mean_size": 11.0, "mean_absolute_difference_in_changes_between_members_as_percent_of_their_mean_size": 15.4}, "LDA against r²SCAN+rVV10": {"on_each_member's_sign": {"agree": 3, "disagree": 0}, "on_each_pair's_order": {"agree": 3, "disagree": 0}, "mean_difference": -0.567, "mean_absolute_difference_as_percent_of_the_mean_size": 11.2, "mean_absolute_difference_in_changes_between_members_as_percent_of_their_mean_size": 23.1}, "HSE06 against r²SCAN+rVV10": {"on_each_member's_sign": {"agree": 3, "disagree": 0}, "on_each_pair's_order": {"agree": 3, "disagree": 0}, "mean_difference": 1.27, "mean_absolute_difference_as_percent_of_the_mean_size": 25.0, "mean_absolute_difference_in_changes_between_members_as_percent_of_their_mean_size": 0.0}, "dielectric-dependent hybrid against r²SCAN+rVV10": {"on_each_member's_sign": {"agree": 3, "disagree": 0}, "on_each_pair's_order": {"agree": 3, "disagree": 0}, "mean_difference": 1.58, "mean_absolute_difference_as_percent_of_the_mean_size": 31.1, "mean_absolute_difference_in_changes_between_members_as_percent_of_their_mean_size": 0.0}}}]}